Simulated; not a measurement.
{"formula": "Ca3Fe2Ge3O12", "space_group": "Ia-3d", "property": "infrared spectrum", "method": {"name": "r²SCAN+U (U = 2.5 eV on Fe), from the harmonic vibrations at Γ and the Born charges, with those charges from Berry phases, and with the electronic permittivity in HSE06", "program": "dft", "known_error": "In our tests of r²SCAN on 200 measured infrared and Raman lines of 41 crystals, half of the frequencies were within 1.6% and nine in ten within 7%, soft ones worst, but no intensity was compared with a measurement; none of those tests was on a magnet."}, "notes": ["In our tests HSE06's electronic permittivity was 5% below the measured one in MnO, and 7 to 25% below PBEsol+U's in four oxides.", "By symmetry, the optical modes are 3A1g + 8Eg + 14T2g, seen in Raman spectra alone; 17T1u, seen in infrared spectra alone; and 5A1u + 5A2g + 5A2u + 10Eu + 14T1g + 16T2u, seen in neither.", "Only a few kinds of bond are examined in naming a mode's motion, so it may also stretch others.", "The magnetic order has less symmetry than the atoms, and the modes are averaged over its domains, so any splitting that it causes is left out.", "The lines are at their harmonic, transverse frequencies. Stability away from Γ wasn't calculated. Intensities are areas, averaged over directions and for a mole of the formula as it's written. A relative one has the largest as 100, and is null where symmetry forbids the line. Only the main shares of the kinetic energy are given.", "The remaining notes are on the crystal's structure and ground state.", "In our tests on oxides, the gap in r²SCAN with a U missed measured ones by 0.5 eV on average, and was about as often too wide as too narrow.", "r²SCAN+U can choose the wrong magnetic order, or give one to a crystal that really has none."], "caution": "Some of these results are doubtful; see the notes after them.", "values": {"infrared_active_lines": 17, "strongest_line_cm-1": 681, "its_intensity_km_per_mol": 3271, "total_intensity_km_per_mol": 15223, "highest_polar_longitudinal_frequency_cm-1": 800, "lines": [{"frequency_cm-1": 112, "symmetry": "T1u", "relative_intensity": 0, "raman_active": false, "kinetic_energy": "Ge 46%, Fe 28%, O 22%", "motion": "shifts GeO₄ groups"}, {"frequency_cm-1": 122, "symmetry": "T2u", "relative_intensity": null, "raman_active": false, "kinetic_energy": "Fe 33%, Ge 30%, Ca 21%"}, {"frequency_cm-1": 123, "symmetry": "T1u", "relative_intensity": 0, "raman_active": false, "kinetic_energy": "Ca 50%, Fe 25%, O 22%"}, {"frequency_cm-1": 139, "symmetry": "Eg", "relative_intensity": null, "raman_active": true, "kinetic_energy": "Ge 48%, O 26%, Ca 26%", "motion": "shifts GeO₄ groups"}, {"frequency_cm-1": 143, "symmetry": "A2u", "relative_intensity": null, "raman_active": false, "kinetic_energy": "O 50%, Fe 39%"}, {"frequency_cm-1": 148, "symmetry": "T2g", "relative_intensity": null, "raman_active": true, "kinetic_energy": "Ge 41%, Ca 39%, O 20%", "motion": "shifts GeO₄ groups"}, {"frequency_cm-1": 148, "symmetry": "Eu", "relative_intensity": null, "raman_active": false, "kinetic_energy": "Ge 41%, Fe 35%, O 23%", "motion": "shifts GeO₄ groups"}, {"frequency_cm-1": 150, "symmetry": "T2u", "relative_intensity": null, "raman_active": false, "kinetic_energy": "Ca 54%, Fe 28%"}, {"frequency_cm-1": 152, "symmetry": "T1g", "relative_intensity": null, "raman_active": false, "kinetic_energy": "Ge 46%, Ca 34%, O 20%", "motion": "shifts GeO₄ groups"}, {"frequency_cm-1": 154, "symmetry": "A2g", "relative_intensity": null, "raman_active": false, "kinetic_energy": "Ge 41%, Ca 31%, O 28%", "motion": "shifts GeO₄ groups"}, {"frequency_cm-1": 157, "symmetry": "T2u", "relative_intensity": null, "raman_active": false, "kinetic_energy": "Ge 45%, Fe 28%"}, {"frequency_cm-1": 158, "symmetry": "T1g", "relative_intensity": null, "raman_active": false, "kinetic_energy": "Ca 68%, O 18%"}, {"frequency_cm-1": 160, "symmetry": "T1u", "relative_intensity": 3, "raman_active": false, "kinetic_energy": "Ge 43%, O 27%, Ca 25%", "motion": "shifts GeO₄ groups"}, {"frequency_cm-1": 169, "symmetry": "T1u", "relative_intensity": 4, "raman_active": false, "kinetic_energy": "Ca 61%, Ge 28%"}, {"frequency_cm-1": 178, "symmetry": "T2g", "relative_intensity": null, "raman_active": true, "kinetic_energy": "Ge 61%, O 36%", "motion": "shifts GeO₄ groups"}, {"frequency_cm-1": 179, "symmetry": "T1g", "relative_intensity": null, "raman_active": false, "kinetic_energy": "Ca 51%, Ge 37%"}, {"frequency_cm-1": 184, "symmetry": "T2g", "relative_intensity": null, "raman_active": true, "kinetic_energy": "Ca 53%, Ge 27%, O 20%"}, {"frequency_cm-1": 187, "symmetry": "T2u", "relative_intensity": null, "raman_active": false, "kinetic_energy": "Ge 36%, Ca 28%, Fe 22%"}, {"frequency_cm-1": 204, "symmetry": "T1g", "relative_intensity": null, "raman_active": false, "kinetic_energy": "Ge 45%, Ca 30%, O 25%", "motion": "shifts GeO₄ groups"}, {"frequency_cm-1": 208, "symmetry": "A1u", "relative_intensity": null, "raman_active": false, "kinetic_energy": "Fe 81%, O 17%"}, {"frequency_cm-1": 210, "symmetry": "T1u", "relative_intensity": 1, "raman_active": false, "kinetic_energy": "Fe 46%, Ca 32%"}, {"frequency_cm-1": 215, "symmetry": "Eu", "relative_intensity": null, "raman_active": false, "kinetic_energy": "Fe 66%, Ca 22%"}, {"frequency_cm-1": 223, "symmetry": "T2g", "relative_intensity": null, "raman_active": true, "kinetic_energy": "Ca 73%, O 20%"}, {"frequency_cm-1": 231, "symmetry": "T2g", "relative_intensity": null, "raman_active": true, "kinetic_energy": "Ge 68%, O 26%", "motion": "shifts GeO₄ groups"}, {"frequency_cm-1": 232, "symmetry": "A1u", "relative_intensity": null, "raman_active": false, "kinetic_energy": "Ge 72%, O 28%", "motion": "shifts GeO₄ groups"}, {"frequency_cm-1": 235, "symmetry": "T2u", "relative_intensity": null, "raman_active": false, "kinetic_energy": "Fe 49%, O 33%"}, {"frequency_cm-1": 243, "symmetry": "T2u", "relative_intensity": null, "raman_active": false, "kinetic_energy": "O 48%, Fe 25%, Ca 23%"}, {"frequency_cm-1": 248, "symmetry": "T1u", "relative_intensity": 1, "raman_active": false, "kinetic_energy": "Fe 46%, Ca 24%, O 24%"}, {"frequency_cm-1": 251, "symmetry": "Eu", "relative_intensity": null, "raman_active": false, "kinetic_energy": "O 35%, Fe 30%, Ca 19%"}, {"frequency_cm-1": 253, "symmetry": "A2u", "relative_intensity": null, "raman_active": false, "kinetic_energy": "Ca 57%, O 42%"}, {"frequency_cm-1": 263, "symmetry": "T1g", "relative_intensity": null, "raman_active": false, "kinetic_energy": "O 63%, Ca 35%"}, {"frequency_cm-1": 268, "symmetry": "T2g", "relative_intensity": null, "raman_active": true, "kinetic_energy": "O 78%, Ca 17%"}, {"frequency_cm-1": 268, "symmetry": "T1u", "relative_intensity": 84, "raman_active": false, "kinetic_energy": "Fe 54%, O 27%"}, {"frequency_cm-1": 276, "symmetry": "T2u", "relative_intensity": null, "raman_active": false, "kinetic_energy": "Ca 35%, O 32%, Fe 21%"}, {"frequency_cm-1": 281, "symmetry": "T1g", "relative_intensity": null, "raman_active": false, "kinetic_energy": "O 57%, Ca 43%"}, {"frequency_cm-1": 287, "symmetry": "T1u", "relative_intensity": 2, "raman_active": false, "kinetic_energy": "O 82%"}, {"frequency_cm-1": 290, "symmetry": "Eg", "relative_intensity": null, "raman_active": true, "kinetic_energy": "O 97%", "motion": "turns GeO₄ groups"}, {"frequency_cm-1": 292, "symmetry": "Eu", "relative_intensity": null, "raman_active": false, "kinetic_energy": "Fe 40%, O 31%, Ca 26%"}, {"frequency_cm-1": 299, "symmetry": "T1u", "relative_intensity": 5, "raman_active": false, "kinetic_energy": "O 67%"}, {"frequency_cm-1": 300, "symmetry": "T1g", "relative_intensity": null, "raman_active": false, "kinetic_energy": "O 79%"}, {"frequency_cm-1": 305, "symmetry": "Eg", "relative_intensity": null, "raman_active": true, "kinetic_energy": "O 54%, Ca 39%"}, {"frequency_cm-1": 311, "symmetry": "A2g", "relative_intensity": null, "raman_active": false, "kinetic_energy": "Ca 64%, O 25%"}, {"frequency_cm-1": 318, "symmetry": "T2u", "relative_intensity": null, "raman_active": false, "kinetic_energy": "O 77%, Fe 16%", "motion": "turns GeO₄ groups"}, {"frequency_cm-1": 320, "symmetry": "Eu", "relative_intensity": null, "raman_active": false, "kinetic_energy": "O 75%, Ca 21%", "motion": "bends GeO₄ groups"}, {"frequency_cm-1": 326, "symmetry": "T1g", "relative_intensity": null, "raman_active": false, "kinetic_energy": "O 84%", "motion": "turns GeO₄ groups"}, {"frequency_cm-1": 329, "symmetry": "T2u", "relative_intensity": null, "raman_active": false, "kinetic_energy": "O 67%, Fe 21%"}, {"frequency_cm-1": 334, "symmetry": "T1u", "relative_intensity": 87, "raman_active": false, "kinetic_energy": "Ca 51%, O 27%"}, {"frequency_cm-1": 335, "symmetry": "A1g", "relative_intensity": null, "raman_active": true, "kinetic_energy": "O 100%", "motion": "turns GeO₄ groups"}, {"frequency_cm-1": 336, "symmetry": "A2u", "relative_intensity": null, "raman_active": false, "kinetic_energy": "Fe 48%, Ca 27%, O 25%"}, {"frequency_cm-1": 336, "symmetry": "T2g", "relative_intensity": null, "raman_active": true, "kinetic_energy": "O 95%", "motion": "turns GeO₄ groups"}, {"frequency_cm-1": 337, "symmetry": "Eg", "relative_intensity": null, "raman_active": true, "kinetic_energy": "O 64%, Ca 31%"}, {"frequency_cm-1": 338, "symmetry": "A2g", "relative_intensity": null, "raman_active": false, "kinetic_energy": "O 75%, Ge 21%", "motion": "bends GeO₄ groups"}, {"frequency_cm-1": 347, "symmetry": "T2u", "relative_intensity": null, "raman_active": false, "kinetic_energy": "O 66%, Fe 32%", "motion": "turns GeO₄ groups"}, {"frequency_cm-1": 366, "symmetry": "A2u", "relative_intensity": null, "raman_active": false, "kinetic_energy": "O 83%", "motion": "bends GeO₄ groups"}, {"frequency_cm-1": 369, "symmetry": "T2g", "relative_intensity": null, "raman_active": true, "kinetic_energy": "O 78%, Ge 21%", "motion": "bends GeO₄ groups"}, {"frequency_cm-1": 372, "symmetry": "T1u", "relative_intensity": 70, "raman_active": false, "kinetic_energy": "O 78%", "motion": "bends GeO₄ groups"}, {"frequency_cm-1": 372, "symmetry": "T1g", "relative_intensity": null, "raman_active": false, "kinetic_energy": "O 89%"}, {"frequency_cm-1": 376, "symmetry": "A1u", "relative_intensity": null, "raman_active": false, "kinetic_energy": "O 95%", "motion": "bends GeO₄ groups"}, {"frequency_cm-1": 379, "symmetry": "T1u", "relative_intensity": 0, "raman_active": false, "kinetic_energy": "O 77%", "motion": "bends GeO₄ groups"}, {"frequency_cm-1": 382, "symmetry": "Eu", "relative_intensity": null, "raman_active": false, "kinetic_energy": "O 81%", "motion": "stretches Fe–O"}, {"frequency_cm-1": 397, "symmetry": "T1g", "relative_intensity": null, "raman_active": false, "kinetic_energy": "O 94%", "motion": "bends GeO₄ groups"}, {"frequency_cm-1": 403, "symmetry": "T2g", "relative_intensity": null, "raman_active": true, "kinetic_energy": "O 94%", "motion": "bends GeO₄ groups"}, {"frequency_cm-1": 412, "symmetry": "T1u", "relative_intensity": 11, "raman_active": false, "kinetic_energy": "O 71%, Fe 15%", "motion": "bends GeO₄ groups"}, {"frequency_cm-1": 426, "symmetry": "T2u", "relative_intensity": null, "raman_active": false, "kinetic_energy": "O 96%", "motion": "bends GeO₄ groups"}, {"frequency_cm-1": 429, "symmetry": "Eg", "relative_intensity": null, "raman_active": true, "kinetic_energy": "O 87%", "motion": "bends GeO₄ groups"}, {"frequency_cm-1": 440, "symmetry": "A2g", "relative_intensity": null, "raman_active": false, "kinetic_energy": "O 87%", "motion": "bends GeO₄ groups"}, {"frequency_cm-1": 449, "symmetry": "Eu", "relative_intensity": null, "raman_active": false, "kinetic_energy": "O 94%", "motion": "bends GeO₄ groups"}, {"frequency_cm-1": 459, "symmetry": "Eg", "relative_intensity": null, "raman_active": true, "kinetic_energy": "O 91%", "motion": "bends GeO₄ groups"}, {"frequency_cm-1": 469, "symmetry": "T2u", "relative_intensity": null, "raman_active": false, "kinetic_energy": "O 78%", "motion": "bends GeO₄ groups"}, {"frequency_cm-1": 474, "symmetry": "T1g", "relative_intensity": null, "raman_active": false, "kinetic_energy": "O 89%", "motion": "bends GeO₄ groups"}, {"frequency_cm-1": 475, "symmetry": "T1u", "relative_intensity": 0, "raman_active": false, "kinetic_energy": "O 77%, Ge 16%", "motion": "bends GeO₄ groups"}, {"frequency_cm-1": 477, "symmetry": "T2g", "relative_intensity": null, "raman_active": true, "kinetic_energy": "O 94%", "motion": "bends GeO₄ groups"}, {"frequency_cm-1": 479, "symmetry": "Eu", "relative_intensity": null, "raman_active": false, "kinetic_energy": "O 71%", "motion": "bends GeO₄ groups"}, {"frequency_cm-1": 480, "symmetry": "A1g", "relative_intensity": null, "raman_active": true, "kinetic_energy": "O 100%", "motion": "bends GeO₄ groups"}, {"frequency_cm-1": 484, "symmetry": "T2u", "relative_intensity": null, "raman_active": false, "kinetic_energy": "O 85%", "motion": "bends GeO₄ groups"}, {"frequency_cm-1": 500, "symmetry": "T2g", "relative_intensity": null, "raman_active": true, "kinetic_energy": "O 87%", "motion": "bends GeO₄ groups"}, {"frequency_cm-1": 530, "symmetry": "A1u", "relative_intensity": null, "raman_active": false, "kinetic_energy": "O 78%", "motion": "bends GeO₄ groups"}, {"frequency_cm-1": 657, "symmetry": "T1u", "relative_intensity": 85, "raman_active": false, "kinetic_energy": "O 84%, Ge 16%", "motion": "stretches Ge–O antisymmetrically"}, {"frequency_cm-1": 663, "symmetry": "T1g", "relative_intensity": null, "raman_active": false, "kinetic_energy": "O 85%, Ge 15%", "motion": "stretches Ge–O antisymmetrically"}, {"frequency_cm-1": 664, "symmetry": "T2u", "relative_intensity": null, "raman_active": false, "kinetic_energy": "O 83%, Ge 17%", "motion": "stretches Ge–O antisymmetrically"}, {"frequency_cm-1": 670, "symmetry": "T2g", "relative_intensity": null, "raman_active": true, "kinetic_energy": "O 84%, Ge 16%", "motion": "stretches Ge–O antisymmetrically"}, {"frequency_cm-1": 681, "symmetry": "T1u", "relative_intensity": 100, "raman_active": false, "kinetic_energy": "O 85%, Ge 15%", "motion": "stretches Ge–O antisymmetrically"}, {"frequency_cm-1": 690, "symmetry": "T2g", "relative_intensity": null, "raman_active": true, "kinetic_energy": "O 83%, Ge 17%", "motion": "stretches Ge–O antisymmetrically"}, {"frequency_cm-1": 701, "symmetry": "Eu", "relative_intensity": null, "raman_active": false, "kinetic_energy": "O 82%, Ge 18%", "motion": "stretches Ge–O antisymmetrically"}, {"frequency_cm-1": 704, "symmetry": "T2u", "relative_intensity": null, "raman_active": false, "kinetic_energy": "O 85%", "motion": "stretches Ge–O antisymmetrically"}, {"frequency_cm-1": 711, "symmetry": "Eg", "relative_intensity": null, "raman_active": true, "kinetic_energy": "O 82%, Ge 18%", "motion": "stretches Ge–O antisymmetrically"}, {"frequency_cm-1": 727, "symmetry": "T1u", "relative_intensity": 13, "raman_active": false, "kinetic_energy": "O 84%, Ge 15%", "motion": "stretches Ge–O antisymmetrically"}, {"frequency_cm-1": 746, "symmetry": "T1g", "relative_intensity": null, "raman_active": false, "kinetic_energy": "O 91%", "motion": "stretches Ge–O"}, {"frequency_cm-1": 751, "symmetry": "Eg", "relative_intensity": null, "raman_active": true, "kinetic_energy": "O 100%", "motion": "stretches Ge–O symmetrically"}, {"frequency_cm-1": 767, "symmetry": "A1u", "relative_intensity": null, "raman_active": false, "kinetic_energy": "O 82%, Ge 17%", "motion": "stretches Ge–O antisymmetrically"}, {"frequency_cm-1": 769, "symmetry": "A2u", "relative_intensity": null, "raman_active": false, "kinetic_energy": "O 99%", "motion": "stretches Ge–O symmetrically"}, {"frequency_cm-1": 771, "symmetry": "Eu", "relative_intensity": null, "raman_active": false, "kinetic_energy": "O 97%", "motion": "stretches Ge–O symmetrically"}, {"frequency_cm-1": 772, "symmetry": "T2u", "relative_intensity": null, "raman_active": false, "kinetic_energy": "O 97%", "motion": "stretches Ge–O symmetrically"}, {"frequency_cm-1": 781, "symmetry": "T1g", "relative_intensity": null, "raman_active": false, "kinetic_energy": "O 95%", "motion": "stretches Ge–O"}, {"frequency_cm-1": 791, "symmetry": "A1g", "relative_intensity": null, "raman_active": true, "kinetic_energy": "O 100%", "motion": "stretches Ge–O symmetrically"}, {"frequency_cm-1": 808, "symmetry": "A2g", "relative_intensity": null, "raman_active": false, "kinetic_energy": "O 85%", "motion": "stretches Ge–O antisymmetrically"}, {"frequency_cm-1": 819, "symmetry": "T2g", "relative_intensity": null, "raman_active": true, "kinetic_energy": "O 85%", "motion": "stretches Ge–O antisymmetrically"}]}, "structure": {"cell": {"a": 12.339}, "sites": [["Ca", "24c", 0.125, 0, 0.25], ["Fe", "16a", 0, 0, 0], ["Ge", "24d", 0.375, 0, 0.25], ["O", "96h", 0.0341, 0.9485, 0.8477]], "relaxed_in": "r²SCAN+U (U = 2.5 eV on Fe)", "starting_structure": "a measured one from the Crystallography Open Database"}, "ground_state": {"method": "r²SCAN+U", "program": "dft", "energy_above_hull_meV_per_atom": 0, "magnetic_order": "antiferromagnetic"}, "notes_on_the_results": {"notes": ["The second strongest line, at 334 cm⁻¹, is 87% as strong as the strongest, so a small error could make them change places.", "The Born charges, as means over directions and each element's atoms, are 2.41 for Ca, 3.87 for Fe, 3.50 for Ge and −2.12 for O. A line's dipole needn't follow from the mean Born charges, since their principal values run from −3.05 to −1.61 for O. A flat surface's strongest phonon polariton, at which the permittivity is −1, lies at 772 cm⁻¹."]}, "run_times": {"this_property": ["r²SCAN+U finite-difference Γ-point phonons with their ground state (160 atoms, 3×3×3 k-mesh, spin-polarised): 5.4 h on 32 vCPUs (AMD EPYC).", "r²SCAN+U single point with Berry-phase polarisation, 22 runs (160 atoms, 3×3×3 k-mesh, spin-polarised): 58 s to 26 min each on 16 vCPUs, summing to 4.3 h.", "HSE06 single point (160 atoms, 4 k-points, spin-polarised): 3.3 min on 16 vCPUs (AMD EPYC).", "HSE06 DFPT permittivity and Born charges with their ground state (160 atoms, 4 k-points, further k-points of its own for the field's response, spin-polarised): 79 min on 32 vCPUs (Intel Xeon).", "Together these used 285 vCPU-hours."]}}